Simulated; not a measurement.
{"property": "migration barrier of a dopant or an impurity", "host": "Al2O3", "host_structure": "θ-phase", "guest": "Ca", "defect": "interstitial Ca", "charge": 2, "unpaired_electrons": 0, "choice_of_charge": "Only this charge was tried. It needn't be the stable one at a given Fermi level.", "definition": "The highest point of the lowest path that was found on which the guest can travel without end in at least one direction, counted from the defect's lowest form (a form is a relaxed local minimum), at a fixed charge and spin. As for diffusion in equilibrium, the path needn't pass through that form, though a guest that starts there has to get out of it first. The guest may take a host atom's site while that atom stays beside it (within 3.3 Å for the lowest form, unless the path has a lower one, and about 4.7 Å on the way, or 0.3 Å more in the larger cell). It leaves out the energy to form the defect, and any trapping at others.", "method": "Plane-wave PAW DFT in our DFT code, on the host's r²SCAN lattice, with the supercell fixed and all atoms free. Forms were relaxed from many starts and joined by climbing-image elastic bands, in r²SCAN at 420 eV, in 100 sites with one mean-value k-point. The search then went on from its low forms and hops in 240 sites with the Γ point. In all it took 175 relaxations and 154 bands in r²SCAN. r²SCAN's barrier is from single points on the deciding structures, at 520 eV with one mean-value k-point. HSE06's adds to each of those the change from r²SCAN to HSE06 in the 100-site cell, where both relaxed the forms and the bands. HSE06 had no search of its own. The barrier has no spin polarisation. Single points at 420 eV, with the searches' k-points, then tested the lowest form and the highest saddle against r²SCAN's triplet and, if that lay under 2.5 eV above, against a start with opposite spins. Warnings about magnetism can come from those. A charged cell has a uniform background, and no correction, which would nearly cancel in a barrier. There is no zero-point, thermal, spin–orbit or added dispersion term.", "known_errors": "Against measured barriers of interstitials, r²SCAN missed 13 in covalent semiconductors, mostly silicon, by 0.11 eV on average (at worst 0.75 too low); 5 of H, Li and He in TiO₂, SnO₂ and In₂O₃ by 0.42 eV on average (at worst 1.15 too low); and 10 loosely measured ones, most in nitrides, by 0.43 eV on average (at worst 1.15 too low). HSE06 did about as well. None was of a halogen or in HfO₂, ZrO₂ or Al₂O₃, and a measured barrier can include trapping or be along a harder direction. The search can miss a lower form or path. A second one, with other random starts and twice the effort, moved 3 of 97 barriers by over 0.1 eV. VASP, on the same structures, came within 0.02 eV of 18 r²SCAN barriers of closed-shell defects in hosts with a gap, on average, and 0.11 at worst.", "migration_barrier_eV": {"r2SCAN": 0.92, "HSE06": 0.81}, "r2SCAN_barrier_is_for_travel": "along [0 1 0]", "directions": {"about": "These are r²SCAN's as relaxed, and those by extent count from form A. Directions and planes are in the conventional cell, and stand for their equivalents, which together may span more dimensions than one path does. All but the lowest had a lighter search, and so are upper bounds.", "r2SCAN_barriers_by_extent_of_travel_eV": {"along [0 1 0]": 0.92, "within the (0 0 1) plane": 2.81, "in all three dimensions": 3.22}}, "path": {"about": "Structures and energies here are r²SCAN's as relaxed, before the final single points, and energies count from form A. A letter stands for all of a form's copies by symmetry, and a hop may be taken either way. Up to five of the lowest forms are listed, with those on the path. Other atoms than those named may lie well off their sites.", "forms": {"A": {"r2SCAN_energy_eV": 0.0, "is": "Ca 0.7 Å from a site of Al, with a displaced Al atom 2.6 Å from it. Nearest to the guest are 3 O at 2.01 to 2.15 Å and 3 O at 2.36 to 2.50 Å."}, "B": {"r2SCAN_energy_eV": 0.28, "is": "Ca 0.4 Å from a site of Al, with a displaced Al atom 2.9 Å from it. Nearest to the guest are 6 O at 2.15 to 2.27 Å."}, "C": {"r2SCAN_energy_eV": 0.31, "is": "Ca 0.3 Å from a site of Al, with a displaced Al atom 3.0 Å from it. Nearest to the guest are 6 O at 2.12 to 2.32 Å."}, "D": {"r2SCAN_energy_eV": 0.35, "is": "Ca on a site of Al, with a displaced Al atom 3.0 Å from it. Nearest to the guest are 6 O at 2.11 to 2.34 Å."}, "E": {"r2SCAN_energy_eV": 0.39, "is": "Ca between the sites, with a displaced Al atom 2.6 Å from it. Nearest to the guest are 3 O at 2.02 to 2.09 Å, 1 O at 2.30 Å and 1 O at 2.51 Å."}, "F": {"r2SCAN_energy_eV": 0.51, "is": "Ca between the sites. Nearest to the guest are 6 O at 2.12 to 2.29 Å."}}, "hops": [{"hop": 1, "between": ["E", "F"], "largest_moves": "Al by 1.3 Å and Ca by 0.7 Å", "r2SCAN_energies_along_it_eV": [0.39, 0.56, 0.92, 0.75, 0.57, 0.51], "is_the_highest": true}, {"hop": 2, "between": ["E", "E"], "largest_moves": "Ca by 1.5 Å", "r2SCAN_energies_along_it_eV": [0.39, 0.42, 0.56, 0.42, 0.39]}], "a_sequence_of_hops_that_repeats": [1, 1, 2], "at_the_highest_saddle": "Nearest to the guest are 6 O at 2.07 to 2.43 Å.", "r2SCAN_top_of_the_lowest_path_found_that_passes_through_A_as_relaxed_eV": 2.42}, "r2SCAN_as_relaxed_by_sites_in_the_supercell_eV": {"100": 0.76, "240": 0.92, "100, for the larger cell's form and saddle": 0.77}, "structures": {"about": "The cells are the host's r²SCAN ones. The atoms are those within 4.5 Å of the guest, in Å from it, as r²SCAN relaxed them. The saddle needn't lie beside the lowest form.", "space_group": "C2/m (12)", "conventional_cell_ang": [[11.807, 0.0, 0.0], [0.0, 2.909, 0.0], [-1.365, 0.0, 5.451]], "supercell_ang": [[2.729, 8.728, -10.903], [2.729, -8.728, -10.903], [-13.171, 0.0, 5.451]], "lowest_form": ["Ca 0.00 0.00 0.00", "O 1.77 0.00 0.94", "O -0.46 1.72 -1.20", "O -0.46 -1.72 -1.20", "O -1.07 1.41 1.57", "O -1.07 -1.41 1.57", "O 1.66 0.00 -1.86", "O -2.55 0.00 -0.30", "Al -2.18 0.00 1.46", "Al 0.89 1.53 -2.36", "Al 0.89 -1.53 -2.36", "Al -0.61 2.96 0.27", "Al -0.61 -2.96 0.28", "Al 2.45 -1.54 1.06", "Al 2.45 1.54 1.06", "O 1.25 2.83 0.70", "O 1.25 -2.83 0.70", "Al -2.24 1.52 -1.74", "Al -2.24 -1.52 -1.74", "O -1.96 0.00 -2.78", "O 0.47 0.00 3.45", "Al -0.46 1.48 3.26", "Al -0.46 -1.48 3.26", "O -2.47 2.88 -0.31", "O -2.47 -2.88 -0.31", "O 3.54 1.50 -0.34", "O 3.54 -1.50 -0.34", "Al 3.63 0.00 -1.64", "O 1.81 2.95 -2.00", "O 1.81 -2.95 -2.00", "O 2.71 1.53 2.77", "O 2.71 -1.53 2.77", "O -3.28 0.00 2.74", "O 0.45 -1.46 -4.03", "O 0.45 1.46 -4.03", "Al -4.37 0.00 -0.29", "Al 2.32 0.00 3.81"], "highest_saddle": ["Ca 0.00 0.00 0.00", "O -2.02 0.40 -0.27", "O -0.41 -1.11 1.70", "O 0.89 -1.11 -1.58", "O 2.15 0.24 0.51", "O -0.19 1.77 1.47", "O 0.89 1.75 -1.43", "Al 1.77 1.91 0.09", "Al 2.32 -1.25 -0.55", "Al -2.21 -1.15 1.07", "Al -2.09 1.89 0.94", "Al -0.40 0.35 2.93", "Al 1.11 0.36 -2.75", "O -1.75 -2.47 -0.22", "Al -2.25 0.39 -2.04", "O -2.28 0.42 2.27", "O -0.80 0.37 -3.14", "O 2.14 -2.56 0.57", "O 1.47 0.37 3.19", "O 3.00 0.27 -2.19", "O -1.74 3.29 -0.24", "Al -2.12 -2.52 -1.94", "Al 1.00 -2.57 -2.69", "Al -0.39 -2.51 2.91", "O -3.09 -1.10 -2.29", "Al 1.08 -3.92 0.29", "Al 3.94 0.38 1.03", "O 2.11 3.46 0.65", "O -3.95 -1.10 0.61", "O -0.82 -2.51 -3.20", "O -2.28 -2.60 2.29", "O -0.22 -3.97 1.52", "O 0.75 -3.93 -1.45", "O -3.09 1.88 -2.29", "O 4.14 -1.09 -0.25", "O -0.73 -1.08 4.11", "O 1.19 -1.08 -4.01", "Al 1.03 3.30 -2.59", "Al -0.34 3.25 2.84", "O 1.47 -2.54 3.20", "O 3.92 1.87 -0.22", "O 2.97 -2.40 -2.09", "Al 2.40 -1.09 3.48", "Al -2.12 3.30 -1.95", "O -3.91 1.88 0.60", "O -0.68 1.83 4.02"]}, "warnings_in_any_run_including_those_set_aside": {"cutoff_below_recommended": "The cutoff of 420 eV is below the recommended 500 eV.", "neb_end_point": "The last end point is at least 0.262 eV higher than another geometry on the same side of the energy maximum, so the barrier from this end point is underestimated.", "barrier_in_doubt": "The path is highest at an end point, so it has no barrier, to the accuracy of force_tolerance.", "lost_moment": "An atom or the cell lost its initial magnetic moment."}, "run_times": ["a first look at one charge, with several r²SCAN relaxations side by side, in our DFT code (101 atoms): 149 s on 16 vCPUs (AMD EPYC).", "a stretch of the search, which is many r²SCAN relaxations and elastic bands, in our DFT code, 2 runs (101 to 241 atoms): 2,134 to 6,178 s each on 16 vCPUs (AMD EPYC).", "r²SCAN single point, in our DFT code, 2 runs (101 atoms): 14 to 18 s each on 16 vCPUs (AMD EPYC).", "r²SCAN single point, at the higher cutoff and on the finer mesh, in our DFT code, 2 runs (241 atoms): 35 to 37 s each on 16 vCPUs (AMD EPYC).", "relaxations in r²SCAN and then in HSE06, in our DFT code (101 atoms): 56 s on 16 vCPUs (AMD EPYC).", "elastic bands in r²SCAN and then in HSE06, with their ends' relaxations, in our DFT code (101 atoms): 226 s on 16 vCPUs (AMD EPYC).", "HSE06 single point, in our DFT code (101 atoms): 33 s on 16 vCPUs (AMD EPYC).", "r²SCAN single points that test a closed shell against spin-polarised states, in our DFT code, 3 runs (101 to 241 atoms): 46 to 118 s each on 16 vCPUs (AMD EPYC)."]}